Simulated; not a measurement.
{"formula": "Cs2AgBiCl6", "space_group": "Fm-3m", "property": "relaxed structure and ground state", "method": {"name": "optB88-vdW", "program": "VASP 6.6.1", "in_general": "The crystal is relaxed with density functional theory in VASP, a plane-wave PAW code, using optB88-vdW, a nonlocal van der Waals functional, with spin. DFT starts from a learned potential's guess (PET-MAD or PET-OMat) where that lies near the starting structure, and from the starting structure too where the guess goes far. A few collinear magnetic orders are tried wherever a moment survives, and the relaxation keeps the starting symmetry unless such an order lowers it. All this is at 0 K, for perfectly ordered crystals, without zero-point energy, spin–orbit coupling or a Hubbard U. VASP gives the energies, forces and stresses, and our own optimiser moves the atoms and the cell, with the stress corrected for the finite cutoff.", "caveats": ["Spin–orbit coupling, which is left out, may narrow this gap. In our tests on 266 insulators with bismuth, pooled over methods from PBE and r²SCAN to hybrids and G₀W₀, it took 0.45 eV off the gap in the median, and up to 1.7."]}, "values": {"volume_Å3_per_atom": 31.46, "density_g_per_cm3": 4.2, "formation_energy_eV_per_atom": -1.586, "band_gap_eV": 1.76, "least_direct_gap_eV": 2.75, "magnetic_order": "none"}, "structure": {"cell": {"a": 10.796}, "sites": [["Cs", "8c", 0.25, 0.25, 0.25], ["Ag", "4a", 0, 0, 0], ["Bi", "4b", 0.5, 0.5, 0.5], ["Cl", "24e", 0.2485, 0, 0]], "relaxed_in": "optB88-vdW", "starting_structure": "a measured one from the Crystallography Open Database", "before_relaxation": {"space_group": "Fm-3m", "cell": {"a": 10.793}, "sites": [["Cs", "8c", 0.25, 0.25, 0.25], ["Ag", "4a", 0, 0, 0], ["Bi", "4b", 0.5, 0.5, 0.5], ["Cl", "24e", 0.2522, 0, 0]]}}, "measured": ["Measured at an unlisted temperature: a = 10.793 Å (Gao et al., RSC Advances, 2024; COD 7249637). The relaxed volume is 0.1% larger. In the measured cell, the relaxed fractional coordinates put every atom within 0.04 Å of its measured place."], "notes_on_the_results": {"notes": ["Relaxed Cs₂AgBiCl₆: space group Fm-3m, 10 atoms in the primitive cell, 31.46 Å³ per atom, 4.20 g/cm³", "Neighbours: Cs has 12 Cl at 3.82 Å [CsCl₁₂ cuboctahedron]. Ag has 6 Cl at 2.68 Å [AgCl₆ octahedron]. Bi has 6 Cl at 2.72 Å [BiCl₆ octahedron]. Cl has 1 Ag at 2.68 Å, 1 Bi at 2.72 Å (Ag–Cl–Bi 180°) and 4 Cs at 3.82 Å.", "Formation energy: −1.586 eV per atom, from bcc Cs (space group Im-3m), fcc Ag (space group Fm-3m), rhombohedral Bi (space group R-3m) and Cl₂ molecules.", "Magnetism: no moments survive from a start with parallel spins.", "Band gap (optB88-vdW): 1.76 eV, indirect, from X to L. The least direct gap is 2.75 eV, at a point near k = (0.76, 0.5, 0.24). Spin–orbit coupling, which is left out, may narrow this gap. In our tests on 266 insulators with bismuth, pooled over methods from PBE and r²SCAN to hybrids and G₀W₀, it took 0.45 eV off the gap in the median, and up to 1.7. Here k is in the reciprocal axes of the conventional cell."]}, "run_times": {"this_calculation": ["VASP, optB88-vdW single point, 2 runs (10 atoms): 34 s (16 k-points, spin-polarised, light settings) and 73 s (4×4×4 k-mesh) on 16 vCPUs.", "The learned potential PET-OMat, finite-difference Hessian to precondition DFT's relaxation (10 atoms): 8 s on 4 vCPUs (AMD EPYC).", "VASP, optB88-vdW relaxation (10 atoms, 16 k-points, 3 steps): 2.2 min on 16 vCPUs (AMD EPYC).", "VASP, optB88-vdW single point with band energies (10 atoms, 3×3×3 k-mesh, bands at 49 k-points): 2.2 min on 16 vCPUs (Intel Xeon).", "Together these used 99 vCPU-minutes."]}}